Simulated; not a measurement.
{"formula": "Na2HPO4·H2O", "space_group": "P-1", "property": "infrared spectrum", "method": {"name": "r²SCAN, from the harmonic vibrations at Γ and the Born charges", "program": "dft", "known_error": "In our tests of r²SCAN on 200 measured infrared and Raman lines of 41 crystals, half of the frequencies were within 1.6% and nine in ten within 7%, soft ones worst, but no intensity was compared with a measurement."}, "notes": ["By symmetry, the optical modes are 33Ag, seen in Raman spectra alone; and 30Au, seen in infrared spectra alone.", "Only a few kinds of bond are examined in naming a mode's motion, so it may also stretch others.", "The lines are at their harmonic, transverse frequencies. Stability away from Γ wasn't calculated. Intensities are areas, averaged over directions and for a mole of the formula as it's written. A relative one has the largest as 100, and is null where symmetry forbids the line. Only the main shares of the kinetic energy are given.", "Harmonic stretches of bonds to H lie several per cent above the real ones.", "The remaining notes are on the crystal's structure and ground state.", "The gap in r²SCAN is typically 20 to 30% too narrow, by our tests."], "values": {"infrared_active_lines": 30, "strongest_line_cm-1": 3052, "its_intensity_km_per_mol": 2281, "total_intensity_km_per_mol": 8320, "highest_polar_longitudinal_frequency_cm-1": 3518, "lines": [{"frequency_cm-1": 84, "symmetry": "Ag", "relative_intensity": null, "raman_active": true, "kinetic_energy": "O 56%, Na 23%, P 19%", "motion": "shifts HPO₄ groups"}, {"frequency_cm-1": 109, "symmetry": "Ag", "relative_intensity": null, "raman_active": true, "kinetic_energy": "O 57%, Na 25%, P 16%"}, {"frequency_cm-1": 115, "symmetry": "Ag", "relative_intensity": null, "raman_active": true, "kinetic_energy": "O 54%, Na 41%"}, {"frequency_cm-1": 122, "symmetry": "Au", "relative_intensity": 1, "raman_active": false, "kinetic_energy": "O 54%, Na 43%"}, {"frequency_cm-1": 140, "symmetry": "Ag", "relative_intensity": null, "raman_active": true, "kinetic_energy": "O 51%, Na 46%"}, {"frequency_cm-1": 141, "symmetry": "Au", "relative_intensity": 0, "raman_active": false, "kinetic_energy": "O 91%", "motion": "turns HPO₄ groups"}, {"frequency_cm-1": 146, "symmetry": "Ag", "relative_intensity": null, "raman_active": true, "kinetic_energy": "O 59%, Na 30%"}, {"frequency_cm-1": 151, "symmetry": "Au", "relative_intensity": 2, "raman_active": false, "kinetic_energy": "Na 51%, O 47%"}, {"frequency_cm-1": 155, "symmetry": "Ag", "relative_intensity": null, "raman_active": true, "kinetic_energy": "O 45%, Na 44%"}, {"frequency_cm-1": 162, "symmetry": "Ag", "relative_intensity": null, "raman_active": true, "kinetic_energy": "O 57%, Na 35%"}, {"frequency_cm-1": 168, "symmetry": "Au", "relative_intensity": 3, "raman_active": false, "kinetic_energy": "Na 57%, O 36%"}, {"frequency_cm-1": 173, "symmetry": "Au", "relative_intensity": 4, "raman_active": false, "kinetic_energy": "Na 63%, O 32%"}, {"frequency_cm-1": 178, "symmetry": "Ag", "relative_intensity": null, "raman_active": true, "kinetic_energy": "O 46%, Na 44%"}, {"frequency_cm-1": 188, "symmetry": "Au", "relative_intensity": 1, "raman_active": false, "kinetic_energy": "Na 68%, O 27%"}, {"frequency_cm-1": 191, "symmetry": "Ag", "relative_intensity": null, "raman_active": true, "kinetic_energy": "Na 52%, O 36%"}, {"frequency_cm-1": 192, "symmetry": "Au", "relative_intensity": 3, "raman_active": false, "kinetic_energy": "O 49%, Na 43%"}, {"frequency_cm-1": 205, "symmetry": "Ag", "relative_intensity": null, "raman_active": true, "kinetic_energy": "Na 48%, O 44%"}, {"frequency_cm-1": 213, "symmetry": "Ag", "relative_intensity": null, "raman_active": true, "kinetic_energy": "Na 63%, O 34%"}, {"frequency_cm-1": 215, "symmetry": "Au", "relative_intensity": 4, "raman_active": false, "kinetic_energy": "Na 55%, O 35%"}, {"frequency_cm-1": 226, "symmetry": "Au", "relative_intensity": 1, "raman_active": false, "kinetic_energy": "O 82%", "motion": "turns HPO₄ groups"}, {"frequency_cm-1": 228, "symmetry": "Ag", "relative_intensity": null, "raman_active": true, "kinetic_energy": "O 60%, Na 34%"}, {"frequency_cm-1": 239, "symmetry": "Au", "relative_intensity": 7, "raman_active": false, "kinetic_energy": "O 53%, Na 37%"}, {"frequency_cm-1": 246, "symmetry": "Ag", "relative_intensity": null, "raman_active": true, "kinetic_energy": "O 52%, Na 38%"}, {"frequency_cm-1": 253, "symmetry": "Ag", "relative_intensity": null, "raman_active": true, "kinetic_energy": "Na 52%, O 44%"}, {"frequency_cm-1": 256, "symmetry": "Au", "relative_intensity": 1, "raman_active": false, "kinetic_energy": "O 51%, Na 45%"}, {"frequency_cm-1": 307, "symmetry": "Au", "relative_intensity": 0, "raman_active": false, "kinetic_energy": "O 65%, Na 28%", "motion": "shifts H₂O groups"}, {"frequency_cm-1": 316, "symmetry": "Ag", "relative_intensity": null, "raman_active": true, "kinetic_energy": "O 72%, Na 20%", "motion": "shifts H₂O groups"}, {"frequency_cm-1": 399, "symmetry": "Ag", "relative_intensity": null, "raman_active": true, "kinetic_energy": "O 95%", "motion": "bends HPO₄ groups"}, {"frequency_cm-1": 406, "symmetry": "Au", "relative_intensity": 1, "raman_active": false, "kinetic_energy": "O 97%", "motion": "bends HPO₄ groups"}, {"frequency_cm-1": 409, "symmetry": "Ag", "relative_intensity": null, "raman_active": true, "kinetic_energy": "O 95%", "motion": "bends HPO₄ groups"}, {"frequency_cm-1": 421, "symmetry": "Au", "relative_intensity": 2, "raman_active": false, "kinetic_energy": "O 95%", "motion": "bends HPO₄ groups"}, {"frequency_cm-1": 526, "symmetry": "Au", "relative_intensity": 8, "raman_active": false, "kinetic_energy": "O 72%, P 24%", "motion": "bends HPO₄ groups"}, {"frequency_cm-1": 527, "symmetry": "Ag", "relative_intensity": null, "raman_active": true, "kinetic_energy": "O 73%, P 22%", "motion": "bends HPO₄ groups"}, {"frequency_cm-1": 539, "symmetry": "Au", "relative_intensity": 3, "raman_active": false, "kinetic_energy": "O 72%, P 21%", "motion": "bends HPO₄ groups"}, {"frequency_cm-1": 542, "symmetry": "Ag", "relative_intensity": null, "raman_active": true, "kinetic_energy": "O 78%, P 19%", "motion": "bends HPO₄ groups"}, {"frequency_cm-1": 547, "symmetry": "Au", "relative_intensity": 3, "raman_active": false, "kinetic_energy": "O 72%, P 24%", "motion": "bends HPO₄ groups"}, {"frequency_cm-1": 553, "symmetry": "Ag", "relative_intensity": null, "raman_active": true, "kinetic_energy": "O 76%, P 19%", "motion": "bends HPO₄ groups"}, {"frequency_cm-1": 644, "symmetry": "Au", "relative_intensity": 12, "raman_active": false, "kinetic_energy": "H 90%", "motion": "turns H₂O groups"}, {"frequency_cm-1": 671, "symmetry": "Ag", "relative_intensity": null, "raman_active": true, "kinetic_energy": "H 94%", "motion": "turns H₂O groups"}, {"frequency_cm-1": 687, "symmetry": "Au", "relative_intensity": 9, "raman_active": false, "kinetic_energy": "H 89%", "motion": "turns H₂O groups"}, {"frequency_cm-1": 744, "symmetry": "Ag", "relative_intensity": null, "raman_active": true, "kinetic_energy": "H 85%", "motion": "turns H₂O groups"}, {"frequency_cm-1": 778, "symmetry": "Au", "relative_intensity": 4, "raman_active": false, "kinetic_energy": "H 95%", "motion": "turns H₂O groups"}, {"frequency_cm-1": 793, "symmetry": "Ag", "relative_intensity": null, "raman_active": true, "kinetic_energy": "H 92%", "motion": "turns H₂O groups"}, {"frequency_cm-1": 834, "symmetry": "Au", "relative_intensity": 9, "raman_active": false, "kinetic_energy": "O 71%, P 25%", "motion": "stretches P–O"}, {"frequency_cm-1": 856, "symmetry": "Ag", "relative_intensity": null, "raman_active": true, "kinetic_energy": "O 60%, P 27%", "motion": "stretches P–O"}, {"frequency_cm-1": 912, "symmetry": "Ag", "relative_intensity": null, "raman_active": true, "kinetic_energy": "H 89%", "motion": "bends HPO₄ groups"}, {"frequency_cm-1": 924, "symmetry": "Au", "relative_intensity": 10, "raman_active": false, "kinetic_energy": "H 91%", "motion": "bends HPO₄ groups"}, {"frequency_cm-1": 955, "symmetry": "Ag", "relative_intensity": null, "raman_active": true, "kinetic_energy": "O 78%", "motion": "stretches P–O"}, {"frequency_cm-1": 985, "symmetry": "Au", "relative_intensity": 10, "raman_active": false, "kinetic_energy": "O 77%, P 20%", "motion": "stretches P–O symmetrically"}, {"frequency_cm-1": 1061, "symmetry": "Au", "relative_intensity": 28, "raman_active": false, "kinetic_energy": "O 56%, P 41%", "motion": "stretches P–O antisymmetrically"}, {"frequency_cm-1": 1089, "symmetry": "Ag", "relative_intensity": null, "raman_active": true, "kinetic_energy": "O 57%, P 42%", "motion": "stretches P–O antisymmetrically"}, {"frequency_cm-1": 1132, "symmetry": "Ag", "relative_intensity": null, "raman_active": true, "kinetic_energy": "O 56%, P 42%", "motion": "stretches P–O antisymmetrically"}, {"frequency_cm-1": 1134, "symmetry": "Au", "relative_intensity": 28, "raman_active": false, "kinetic_energy": "O 55%, P 41%", "motion": "stretches P–O antisymmetrically"}, {"frequency_cm-1": 1259, "symmetry": "Au", "relative_intensity": 8, "raman_active": false, "kinetic_energy": "H 89%", "motion": "bends HPO₄ groups"}, {"frequency_cm-1": 1293, "symmetry": "Ag", "relative_intensity": null, "raman_active": true, "kinetic_energy": "H 91%", "motion": "bends HPO₄ groups"}, {"frequency_cm-1": 1666, "symmetry": "Ag", "relative_intensity": null, "raman_active": true, "kinetic_energy": "H 94%", "motion": "bends H₂O groups"}, {"frequency_cm-1": 1666, "symmetry": "Au", "relative_intensity": 4, "raman_active": false, "kinetic_energy": "H 94%", "motion": "bends H₂O groups"}, {"frequency_cm-1": 2995, "symmetry": "Ag", "relative_intensity": null, "raman_active": true, "kinetic_energy": "H 93%", "motion": "stretches O–H"}, {"frequency_cm-1": 3052, "symmetry": "Au", "relative_intensity": 100, "raman_active": false, "kinetic_energy": "H 93%", "motion": "stretches O–H"}, {"frequency_cm-1": 3416, "symmetry": "Au", "relative_intensity": 48, "raman_active": false, "kinetic_energy": "H 95%", "motion": "stretches O–H"}, {"frequency_cm-1": 3418, "symmetry": "Ag", "relative_intensity": null, "raman_active": true, "kinetic_energy": "H 95%", "motion": "stretches O–H"}, {"frequency_cm-1": 3477, "symmetry": "Ag", "relative_intensity": null, "raman_active": true, "kinetic_energy": "H 93%", "motion": "stretches O–H"}, {"frequency_cm-1": 3480, "symmetry": "Au", "relative_intensity": 51, "raman_active": false, "kinetic_energy": "H 93%", "motion": "stretches O–H"}]}, "structure": {"cell": {"a": 5.547, "b": 5.689, "c": 7.894, "alpha": 103.38, "beta": 107.89, "gamma": 102.33}, "sites": [["Na", "2i", 0.0166, 0.1647, 0.2147], ["Na", "2i", 0.2329, 0.7771, 0.4301], ["H", "2i", 0.2505, 0.3623, 0.9437], ["H", "2i", 0.3007, 0.7829, 0.1156], ["H", "2i", 0.4454, 0.0719, 0.1589], ["P", "2i", 0.3695, 0.4151, 0.7057], ["O", "2i", 0.2048, 0.2682, 0.8084], ["O", "2i", 0.2715, 0.9414, 0.0992], ["O", "2i", 0.2707, 0.6413, 0.6883], ["O", "2i", 0.3038, 0.2142, 0.5203], ["O", "2i", 0.3323, 0.5058, 0.1715]], "relaxed_in": "r²SCAN", "starting_structure": "a calculated one from the Materials Project"}, "ground_state": {"method": "r²SCAN", "program": "dft", "energy_above_hull_meV_per_atom": 0, "magnetic_order": "none"}, "notes_on_the_results": {"notes": ["The Born charges, as means over directions and each element's atoms, are 1.10 for Na, 0.62 for H, 2.98 for P and −1.41 for O. A line's dipole needn't follow from the mean Born charges, since their principal values run from 0.25 to 1.54 for H and from −2.12 to −0.86 for O."]}, "run_times": {"this_property": ["r²SCAN DFPT Γ-point phonons, permittivity and Born charges with their ground state (22 atoms, 48 k-points, further k-points of its own for the field's response): 33 s on 16 vCPUs (AMD EPYC)."]}}